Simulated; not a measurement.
{"series": "Knocking H, kicked with any ligands of its own, off Si₀.₅Ge₀.₅(100)-(2×1), with one H on each dimer atom, along the normal, after a modification (1 in the cell, or 0.8 per nm²)", "what_changes": "the modifier, and with it the site", "about": "These values are gathered from the members' own records, and the series may have further members that aren't given here. A pair of members is compared in the methods that have both. The methods disagree on it if two put it in opposite orders, each by more than any stated margin, and it's otherwise too close to tell if one is within that margin. Signs are counted likewise. A percentage is null where the mean size is within the margin. Agreement between methods doesn't show that they're right.", "quantities": [{"quantity": "the least kick that takes it off, in eV", "methods_and_checks": ["Molecular dynamics in r²SCAN in VASP, on few k-points, with each threshold found to within 3%. Where surfaces are compared, each has one site, chosen for its few bonds to the host, and beside a foreign atom if any is. It needn't be the easiest site. A group's atoms all get the same velocity, and the threshold for a recoil of just one of them could be quite different. A sample was searched again in other functionals. Three thresholds in r²SCAN were checked against electron-beam damage. A threshold's largest part is the energy to free an atom, which was checked by 24 elements' cohesive energies, without zero-point or spin–orbit terms. In r²SCAN those are a mean of 0.36 eV (6%) off, and the differences between elements 0.51 eV (25%), of which 94% have the right sign. The three thresholds meet the marks that were set beforehand, and those differences miss theirs, of 20%. Neither check has a surface of this sort, so it's unchecked."], "members": [{"member": "added HCl: H from atom 77, with 1 bond to Ge", "r²SCAN": 3.24}, {"member": "added HF: H from atom 75, with 1 bond to Ge", "r²SCAN": 3.24}]}, {"quantity": "the frozen removal energy, in eV", "methods_and_checks": ["In VASP, on few k-points. The energy to take the kicked atoms far away with every atom frozen, theirs and the slab's, as single points on the r²SCAN structure. The slab and the free atoms are each neutral, and each the lowest that a few starting spins led to. The other methods start from r²SCAN's electronic states, and only rVV10 has long-range dispersion. Nothing relaxes, so it's more than a desorption energy. It can't be measured."], "members": [{"member": "added HCl: H from atom 77, with 1 bond to Ge", "r²SCAN": 3.18, "r²SCAN+rVV10": 3.19, "PBEsol": 3.17, "RPBE": 2.97, "HSE06": 3.16}, {"member": "added HF: H from atom 75, with 1 bond to Ge", "r²SCAN": 3.18, "r²SCAN+rVV10": 3.19, "PBEsol": 3.17, "RPBE": 2.95, "HSE06": 3.15}], "agreement": {"margin": 0.1, "all methods": {"on_each_member's_sign": {"agree": 2, "disagree": 0}, "on_each_pair's_order": {"agree": 0, "disagree": 0, "too_close_to_tell": 1}}, "r²SCAN+rVV10 against r²SCAN": {"on_each_member's_sign": {"agree": 2, "disagree": 0}, "on_each_pair's_order": {"agree": 0, "disagree": 0, "too_close_to_tell": 1}, "mean_difference": 0.01, "mean_absolute_difference_as_percent_of_the_mean_size": 0.3, "mean_absolute_difference_in_changes_between_members_as_percent_of_their_mean_size": null}, "PBEsol against r²SCAN": {"on_each_member's_sign": {"agree": 2, "disagree": 0}, "on_each_pair's_order": {"agree": 0, "disagree": 0, "too_close_to_tell": 1}, "mean_difference": -0.01, "mean_absolute_difference_as_percent_of_the_mean_size": 0.3, "mean_absolute_difference_in_changes_between_members_as_percent_of_their_mean_size": null}, "RPBE against r²SCAN": {"on_each_member's_sign": {"agree": 2, "disagree": 0}, "on_each_pair's_order": {"agree": 0, "disagree": 0, "too_close_to_tell": 1}, "mean_difference": -0.22, "mean_absolute_difference_as_percent_of_the_mean_size": 6.9, "mean_absolute_difference_in_changes_between_members_as_percent_of_their_mean_size": null}, "HSE06 against r²SCAN": {"on_each_member's_sign": {"agree": 2, "disagree": 0}, "on_each_pair's_order": {"agree": 0, "disagree": 0, "too_close_to_tell": 1}, "mean_difference": -0.025, "mean_absolute_difference_as_percent_of_the_mean_size": 0.8, "mean_absolute_difference_in_changes_between_members_as_percent_of_their_mean_size": null}}}]}